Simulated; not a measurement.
{"formula": "CdO", "space_group": "P3m1", "property": "spin–orbit splittings at the band edges", "method": {"name": "r²SCAN with spin–orbit coupling", "program": "dft", "known_error": "In our tests on 11 semiconductors with no atom heavier than tellurium, r²SCAN's split-off energies were typically 5% under the measured ones (in Carrier and Wei, arXiv:cond-mat/0403409), while its gaps are usually too narrow, and its spin splittings have had only one test against measurement (Sakano et al., arXiv:1205.3005)."}, "notes": ["The bands, and so the gap, were made self-consistent with spin–orbit coupling, with no atom moved.", "The remaining notes are on the crystal's structure and ground state.", "The gap of an oxide of Zn, Cd, In or tetravalent Sn in r²SCAN is often half the real one."], "caution": "Some of these results are doubtful; see the notes after them.", "structure": {"cell": {"a": 3.618, "c": 17.248}, "sites": [["Cd", "1a", 0, 0, 0], ["Cd", "1a", 0, 0, 0.3329], ["Cd", "1a", 0, 0, 0.6662], ["Cd", "1b", "1/3", "2/3", 0.1667], ["Cd", "1b", "1/3", "2/3", 0.4991], ["Cd", "1c", "2/3", "1/3", 0.8329], ["O", "1a", 0, 0, 0.2051], ["O", "1a", 0, 0, 0.5379], ["O", "1a", 0, 0, 0.8716], ["O", "1b", "1/3", "2/3", 0.0389], ["O", "1b", "1/3", "2/3", 0.3713], ["O", "1c", "2/3", "1/3", 0.7051]], "relaxed_in": "r²SCAN", "starting_structure": "a calculated one from the Alexandria database"}, "values": {"r²SCAN_gap_without_the_coupling_eV": 0.12, "r²SCAN_gap_with_the_coupling_eV": 0.1, "valence_top_at": "Γ", "conduction_bottom_at": "Γ", "valence_spin_splitting_meV": 0, "valence_spin_splitting_coefficient_α_eV_Å": 0.38, "conduction_spin_splitting_meV": 0, "conduction_spin_splitting_coefficient_α_eV_Å": 0.24}, "measured": ["Measured on CdO (Fm-3m): optical gap 2.5 eV.", "Measured on CdO (phase not stated): optical gap 2.1 eV (table mostly from optical gaps)."], "ground_state": {"method": "r²SCAN", "program": "dft", "energy_above_hull_meV_per_atom": 84, "magnetic_order": "none"}, "notes_on_the_results": {"notes": ["r²SCAN's gap with the coupling, 0.10 eV, is well under HSE06's with spin–orbit coupling, 1.03, which can make the spin splittings many times too large.", "Without the coupling, neither edge is a threefold level that lies clear of the other bands, so no split-off energy is given.", "Spins at the valence edge: the band's two branches lie within 1 meV of each other. Near Γ they part by 2αk, with a linear coefficient α of 0.38 eV Å across [0 0 1] and next to nothing along it. The two branches carry next to no spin.", "Spins at the conduction edge: the band's two branches lie within 1 meV of each other. Near Γ they part by 2αk, with a linear coefficient α of 0.24 eV Å across [0 0 1] and next to nothing along it. The spins circle round the point at right angles to k, in Rashba's pattern. Their component along any one axis makes up at most 50% of their squared length, with each direction of k weighted by its splitting squared. Rashba's pattern makes up 100% of the spins' squared length, with the same weights.", "The remaining notes are on the crystal's structure and ground state.", "The crystal lies 84 meV per atom above another structure of this formula, a measured one (COD 9006671) in space group Fm-3m."]}, "run_times": {"this_property": ["r²SCAN+SOC single point with band energies (12 atoms, 144 k-points, with a search for the band edges over many further k-points): 38 s on 16 vCPUs (AMD EPYC)."]}}